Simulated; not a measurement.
{"material": "CaGe on Ga₂AsSb(110)", "family": "metallic compounds on III–V and II–VI semiconductors", "design": {"semiconductor": "Ga2AsSb", "face": "(110)", "contact": "CaGe"}, "name": "CaGe on Ga₂AsSb(110)", "semiconductor": "Ga2AsSb", "semiconductor_face": "(110)", "contact": "CaGe", "contact_structure": "CrB type", "contact_space_group": "Cmcm", "spin": "none, so any magnetic order is left out", "terminating_element": null, "segregated_element": null, "method": "Periodic cells of alternating semiconductor and contact, each with two interfaces and its own orientation of the contact, which takes the strain. The learned potential PET-MAD chose each cell's endings and arrangement. Our DFT code then relaxed all but the semiconductor's middle in r²SCAN (PAW, 480 eV). A barrier joins r²SCAN's Fermi level to the bulk's HSE06 band edges through the electrostatic potential in that middle, with spin–orbit coupling in the valence edge. It and the interface energy are means of the cell's two interfaces. The interface energy is against the bulk semiconductor and the strained contact, whose strain energy is the learned potential's, at the chemical potentials given, which are in the middle of any range that is left free, and against the pure element for any added atoms. That with no reservoir has each cell at the potentials that favour it least, of those that the two crystals allow with the difference between the two mixed elements held as given. A relaxation has settled once its forces are under 0.12 eV/Å and the next step promises under 0.03 eV, or once they are under 0.35 eV/Å and two steps have gained under 0.03 eV.", "check_against_measurements": {"summary": "This method failed its comparison with measurements on such contacts. Against 47 published barriers of cleanly laid contacts on III–V crystals, nearly all pure metals and two on an antimony-covered face, it was 0.30 eV off (root mean square), and 0.19 eV too low on average. The difference between two contacts on one crystal was 0.22 eV off, which is worse than the 0.17 eV of predicting none, though the difference between two semiconductors under one metal did beat that. These compounds, the ordered alloys and interface energies are unchecked. So these values are this method's, and aren't known to be a real contact's.", "properties": {}}, "notes": ["arsenic's chemical potential is against its layers as r²SCAN relaxed them, which lie much further apart than in grey arsenic", "every interface is clean and at 0 K; the search lets the outer 3 to 4 Å of each crystal mix, which for a reactive metal can take up most or all of the contact, as that may be only 11 Å thick", "the search is short and can miss the lowest arrangement, and the barriers have no image lowering or band bending", "the k-mesh is shifted to leave out the zone's centre, so states at a band's very edge aren't sampled; a negative barrier means that the Fermi level lies in the band, and its size is rough", "VASP supplied the band edges' small steps from the k-mesh to the true extrema, and the spin–orbit shift", "the two mixed elements' chemical potentials differ as the energies of formation of GaAs and GaSb do, or as nearly as the contact allows", "Ga₂AsSb is an ordered crystal, which stands for the alloy with equal parts", "a parent compound's calculated gap is 0.2 to 0.4 eV too narrow, so this crystal's is probably narrower than the real alloy's"], "caution": "Some of these results are doubtful; see the notes after them.", "electron_barrier_eV": -0.04, "hole_barrier_eV": 0.46, "hse06_band_gap_eV": 0.41, "interface_energy_J_per_m2": -0.21, "interface_energy_with_no_reservoir_J_per_m2": 0.44, "values_are": "means over the cells", "cells_without_a_result": 0, "barrier_standard_error_eV": 0.15, "barrier_standard_error_is": "from these cells' scatter", "chemical_potentials_against_the_elements_eV": {"Ga": -0.2, "As": -0.63, "Sb": -0.2, "Ca": -0.76, "Ge": -0.76}, "cells": [{"contact_face": "(110)", "contact_strains_percent": [4.2, 0.9], "area_angstrom2": 49.3, "formula": "As14Ca17Ga26Ge12Sb14", "electron_barrier_eV": -0.29, "hole_barrier_eV": 0.7, "interface_energy_J_per_m2": -0.36, "rough_electron_barriers_at_the_semiconductors_upper_and_lower_faces_from_the_field_in_its_middle_eV": [-0.41, -0.18], "k_mesh": [4, 4, 1], "largest_force_eV_per_angstrom": 0.045, "relaxation_settled": true, "thickest_mixed_layer_angstrom": 2.0, "contact_atoms": 29, "contact_atoms_over_3.6_angstrom_from_the_semiconductors": 20, "structure_from_the_learned_potential": {"lattice_angstrom": [[4.176, 5.905, 0.0], [-4.176, 5.905, 0.0], [-0.016, -0.436, 43.291]], "species": ["Ge", "Ge", "Ge", "Ge", "Ca", "Ca", "Ca", "Ca", "As", "As", "Ga", "Sb", "Ga", "Ga", "Sb", "As", "As", "Ga", "Ga", "Ga", "Ga", "Sb", "Sb", "As", "Ga", "As", "Ga", "Ga", "Sb", "Ga", "Sb", "As", "Ga", "As", "Ga", "Ga", "Sb", "Ga", "Sb", "As", "Ga", "As", "Ga", "Ga", "Sb", "Ga", "Sb", "As", "As", "Ga", "Ga", "Ga", "Ga", "Sb", "Sb", "As", "As", "Ga", "Ga", "Ca", "Ga", "Sb", "Sb", "Ca", "Ca", "Ca", "Ca", "Ge", "Ge", "Ge", "Ge", "Ca", "Ca", "Ca", "Ca", "Ge", "Ge", "Ge", "Ge", "Ca", "Ca", "Ca", "Ca"], "cartesian_positions_angstrom": [[0.009, 3.004, -17.423], [0.002, 8.909, -17.42], [2.095, 7.458, -16.684], [-2.083, 7.441, -16.629], [2.095, 4.558, -15.785], [-2.085, 4.474, -15.615], [-0.079, 1.65, -14.295], [0.09, 7.556, -14.295], [0.012, 4.59, -13.556], [-0.004, 10.496, -13.549], [2.091, 3.491, -13.054], [2.094, 7.549, -11.719], [-0.143, 11.709, -11.367], [0.159, 5.8, -11.373], [-2.079, 7.312, -11.46], [0.006, 10.328, -9.346], [0.005, 4.423, -9.349], [2.093, 8.947, -9.491], [-2.082, 8.968, -9.372], [0.015, 5.817, -7.281], [-0.011, 11.723, -7.28], [2.09, 7.408, -7.351], [-2.086, 7.371, -7.301], [0.0, 10.334, -5.22], [2.088, 3.055, -5.22], [0.0, 4.429, -5.22], [-2.088, 3.055, -5.22], [0.0, 11.708, -3.132], [-2.088, 7.381, -3.132], [0.0, 5.803, -3.132], [2.088, 7.381, -3.132], [0.0, 10.334, -1.044], [2.088, 3.055, -1.044], [0.0, 4.429, -1.044], [-2.088, 3.055, -1.044], [0.0, 11.708, 1.044], [-2.088, 7.381, 1.044], [0.0, 5.803, 1.044], [2.088, 7.381, 1.044], [0.0, 10.334, 3.132], [2.088, 3.055, 3.132], [0.0, 4.429, 3.132], [-2.088, 3.055, 3.132], [0.0, 11.708, 5.22], [-2.088, 7.381, 5.22], [0.0, 5.803, 5.22], [2.088, 7.381, 5.22], [-0.002, 10.282, 7.254], [-0.002, 4.427, 7.3], [2.108, 8.938, 7.325], [-2.111, 8.938, 7.326], [-0.004, 11.629, 9.268], [-0.003, 5.796, 9.354], [2.088, 7.389, 9.473], [-2.096, 7.388, 9.474], [-0.004, 10.415, 11.452], [-0.003, 4.562, 11.478], [1.989, 9.1, 11.606], [-1.993, 9.099, 11.608], [-0.003, 1.312, 12.027], [-0.007, 5.928, 13.673], [2.01, 7.804, 14.032], [-2.028, 7.806, 14.035], [2.101, 4.798, 15.331], [-2.115, 4.798, 15.332], [-0.006, 2.023, 16.424], [-0.007, 7.862, 16.488], [-0.008, 10.87, 17.541], [-0.006, 4.937, 17.646], [2.084, 3.43, 18.266], [-2.095, 3.431, 18.268], [2.079, 6.422, 19.445], [-2.096, 6.422, 19.446], [-0.006, 3.75, 20.598], [-0.008, 9.655, 20.576], [-0.008, 0.82, 21.734], [-0.01, 6.735, 21.748], [-2.094, 5.224, 22.431], [2.078, 5.22, 22.419], [2.078, 8.192, 23.582], [-2.097, 8.204, 23.583], [-0.018, 5.538, 24.718], [-0.0, 11.442, 24.714]]}, "structure_relaxed_in_r2scan": {"lattice_angstrom": [[4.176, 5.905, 0.0], [-4.176, 5.905, 0.0], [-0.013, -0.374, 43.303]], "species": ["Ge", "Ge", "Ge", "Ge", "Ca", "Ca", "Ca", "Ca", "As", "As", "Ga", "Sb", "Ga", "Ga", "Sb", "As", "As", "Ga", "Ga", "Ga", "Ga", "Sb", "Sb", "As", "Ga", "As", "Ga", "Ga", "Sb", "Ga", "Sb", "As", "Ga", "As", "Ga", "Ga", "Sb", "Ga", "Sb", "As", "Ga", "As", "Ga", "Ga", "Sb", "Ga", "Sb", "As", "As", "Ga", "Ga", "Ga", "Ga", "Sb", "Sb", "As", "As", "Ga", "Ga", "Ca", "Ga", "Sb", "Sb", "Ca", "Ca", "Ca", "Ca", "Ge", "Ge", "Ge", "Ge", "Ca", "Ca", "Ca", "Ca", "Ge", "Ge", "Ge", "Ge", "Ca", "Ca", "Ca", "Ca"], "cartesian_positions_angstrom": [[0.023, 2.96, -17.408], [-0.014, 8.864, -17.407], [2.093, 7.502, -16.704], [-2.084, 7.486, -16.633], [2.092, 4.592, -15.773], [-2.084, 4.481, -15.574], [-0.1, 1.659, -14.29], [0.108, 7.564, -14.291], [0.006, 4.605, -13.548], [0.002, 10.509, -13.547], [2.092, 3.354, -13.216], [2.09, 7.505, -11.699], [-0.106, 11.705, -11.378], [0.111, 5.8, -11.378], [-2.085, 7.35, -11.383], [0.013, 10.331, -9.338], [-0.008, 4.426, -9.338], [2.09, 8.931, -9.501], [-2.086, 8.992, -9.343], [0.01, 5.813, -7.284], [-0.008, 11.719, -7.284], [2.089, 7.408, -7.347], [-2.087, 7.38, -7.284], [0.0, 10.334, -5.22], [2.088, 3.055, -5.22], [0.0, 4.429, -5.22], [-2.088, 3.055, -5.22], [0.0, 11.708, -3.132], [-2.088, 7.381, -3.132], [0.0, 5.803, -3.132], [2.088, 7.381, -3.132], [0.0, 10.334, -1.044], [2.088, 3.055, -1.044], [0.0, 4.429, -1.044], [-2.088, 3.055, -1.044], [0.0, 11.708, 1.044], [-2.088, 7.381, 1.044], [0.0, 5.803, 1.044], [2.088, 7.381, 1.044], [0.0, 10.334, 3.132], [2.088, 3.055, 3.132], [0.0, 4.429, 3.132], [-2.088, 3.055, 3.132], [0.0, 11.708, 5.22], [-2.088, 7.381, 5.22], [0.0, 5.803, 5.22], [2.088, 7.381, 5.22], [-0.001, 10.279, 7.232], [-0.001, 4.44, 7.278], [2.114, 8.939, 7.335], [-2.117, 8.939, 7.335], [-0.003, 11.631, 9.251], [-0.002, 5.802, 9.339], [2.094, 7.394, 9.467], [-2.1, 7.394, 9.468], [-0.003, 10.398, 11.406], [-0.002, 4.566, 11.454], [1.997, 9.108, 11.612], [-2.003, 9.107, 11.611], [-0.005, 1.276, 12.074], [-0.005, 5.917, 13.647], [1.999, 7.796, 14.03], [-2.008, 7.798, 14.029], [2.09, 4.758, 15.362], [-2.103, 4.759, 15.358], [-0.006, 1.959, 16.419], [-0.007, 7.847, 16.48], [-0.004, 10.814, 17.573], [-0.011, 4.856, 17.633], [2.091, 3.449, 18.256], [-2.106, 3.446, 18.262], [2.079, 6.408, 19.448], [-2.094, 6.41, 19.442], [-0.005, 3.748, 20.582], [-0.011, 9.648, 20.571], [-0.004, 0.788, 21.757], [-0.013, 6.693, 21.767], [-2.097, 5.265, 22.432], [2.081, 5.263, 22.421], [2.079, 8.218, 23.612], [-2.096, 8.226, 23.595], [-0.012, 5.579, 24.729], [-0.006, 11.484, 24.727]]}}, {"contact_face": "(001)", "contact_strains_percent": [2.4, -2.0], "area_angstrom2": 74.0, "formula": "As21Ca25Ga38Ge18Sb19", "electron_barrier_eV": -0.05, "hole_barrier_eV": 0.46, "interface_energy_J_per_m2": -0.16, "rough_electron_barriers_at_the_semiconductors_upper_and_lower_faces_from_the_field_in_its_middle_eV": [-0.13, 0.03], "k_mesh": [4, 2, 1], "largest_force_eV_per_angstrom": 0.048, "relaxation_settled": true, "thickest_mixed_layer_angstrom": 3.4, "contact_atoms": 43, "contact_atoms_over_3.6_angstrom_from_the_semiconductors": 22, "structure_from_the_learned_potential": {"lattice_angstrom": [[0.0, 5.905, 0.0], [-12.527, 0.0, 0.0], [-4.699, -0.396, 41.811]], "species": ["Ge", "Ca", "Ge", "Ca", "Ge", "Ca", "Ga", "As", "As", "As", "Ca", "Ca", "Sb", "Ca", "Ga", "Ga", "Ca", "Ga", "Sb", "Sb", "Ga", "Ga", "Sb", "As", "As", "Ga", "As", "Ga", "Ga", "Ga", "Ga", "Ga", "Sb", "Sb", "Sb", "As", "Ga", "As", "Ga", "As", "Ga", "Ga", "Sb", "Ga", "Sb", "Ga", "Sb", "As", "Ga", "As", "Ga", "As", "Ga", "Ga", "Sb", "Ga", "Sb", "Ga", "Sb", "As", "Ga", "As", "Ga", "As", "Ga", "Ga", "Sb", "Ga", "Sb", "Ga", "Sb", "As", "As", "As", "Ga", "Ga", "Ga", "Ga", "Ga", "Ga", "Sb", "Sb", "Sb", "Ca", "Ga", "As", "As", "Ga", "Ca", "Ca", "As", "Ca", "Ge", "Ge", "Ca", "Ge", "Ca", "Ca", "Ca", "Ca", "Ge", "Ge", "Ge", "Ca", "Ca", "Ca", "Ge", "Ge", "Ge", "Ca", "Ca", "Ca", "Ge", "Ge", "Ge", "Ca", "Ca", "Ca", "Ge", "Ge", "Ge"], "cartesian_positions_angstrom": [[-1.743, 0.7, -17.404], [-2.717, 3.548, -17.33], [-10.089, 2.655, -17.354], [-11.364, 5.344, -17.324], [-5.848, 4.683, -17.27], [-7.029, 1.649, -17.078], [-8.346, 4.559, -16.195], [-9.556, 0.932, -15.662], [-4.872, 3.116, -15.467], [-1.084, 5.131, -15.446], [-4.03, 6.185, -15.078], [-12.261, 1.852, -14.822], [-7.183, 5.47, -13.855], [-8.424, 2.587, -13.562], [-11.128, 4.072, -13.037], [-5.17, 3.886, -13.069], [-1.905, 4.234, -12.862], [-9.134, 5.32, -11.856], [-1.962, 1.327, -11.78], [-6.078, 1.815, -11.654], [-4.247, 5.814, -11.502], [-12.29, 5.652, -11.356], [-10.566, 1.69, -11.506], [-8.368, 4.512, -9.48], [-4.138, 4.475, -9.392], [-2.078, 2.963, -9.503], [-12.518, 4.38, -9.27], [-6.259, 3.15, -9.416], [-10.387, 3.078, -9.295], [-8.338, 5.803, -7.335], [-4.169, 5.819, -7.293], [-0.026, 5.809, -7.263], [-6.261, 1.505, -7.352], [-2.098, 1.489, -7.332], [-10.435, 1.444, -7.277], [-8.351, 4.429, -5.22], [-10.439, 3.055, -5.22], [-4.176, 4.429, -5.22], [-6.264, 3.055, -5.22], [-12.527, 4.429, -5.22], [-2.088, 3.055, -5.22], [-8.351, 5.803, -3.132], [-10.439, 1.476, -3.132], [-4.176, 5.803, -3.132], [-6.264, 1.476, -3.132], [-12.527, 5.803, -3.132], [-2.088, 1.476, -3.132], [-8.351, 4.429, -1.044], [-10.439, 3.055, -1.044], [-4.176, 4.429, -1.044], [-6.264, 3.055, -1.044], [-12.527, 4.429, -1.044], [-2.088, 3.055, -1.044], [-8.351, 5.803, 1.044], [-10.439, 1.476, 1.044], [-4.176, 5.803, 1.044], [-6.264, 1.476, 1.044], [-12.527, 5.803, 1.044], [-2.088, 1.476, 1.044], [-8.351, 4.429, 3.132], [-10.439, 3.055, 3.132], [-4.176, 4.429, 3.132], [-6.264, 3.055, 3.132], [-12.527, 4.429, 3.132], [-2.088, 3.055, 3.132], [-8.351, 5.803, 5.22], [-10.439, 1.476, 5.22], [-4.176, 5.803, 5.22], [-6.264, 1.476, 5.22], [-12.527, 5.803, 5.22], [-2.088, 1.476, 5.22], [-8.352, 4.451, 7.256], [-4.157, 4.428, 7.27], [-0.022, 4.386, 7.318], [-6.241, 3.127, 7.217], [-10.438, 3.064, 7.342], [-2.127, 2.909, 7.427], [-8.285, 5.947, 9.209], [-12.458, 5.81, 9.337], [-4.551, 5.643, 9.417], [-6.219, 1.711, 9.374], [-10.356, 1.614, 9.547], [-2.23, 1.32, 9.672], [-2.496, 4.209, 10.957], [-5.516, 3.9, 11.287], [-8.001, 4.848, 11.379], [-12.22, 4.53, 11.568], [-10.039, 3.5, 11.798], [-12.349, 1.484, 12.074], [-7.48, 1.887, 12.211], [-3.272, 5.324, 13.571], [-4.241, 2.369, 14.024], [-5.774, 5.406, 14.107], [-9.903, 2.466, 14.204], [-8.845, 5.483, 14.251], [-1.537, 1.072, 14.476], [-0.546, 4.05, 14.42], [-7.509, 3.136, 16.312], [-3.432, 5.281, 16.48], [-11.742, 1.181, 16.351], [-6.413, 6.262, 16.442], [-2.281, 2.38, 16.5], [-10.567, 4.142, 16.296], [-4.6, 1.935, 18.454], [-0.375, 3.865, 18.409], [-8.731, 5.787, 18.357], [-5.741, 4.753, 18.438], [-1.549, 0.847, 18.446], [-9.89, 2.733, 18.371], [-7.596, 3.172, 20.425], [-3.387, 5.154, 20.43], [-11.738, 1.22, 20.442], [-6.43, 6.225, 20.435], [-2.218, 2.306, 20.446], [-10.583, 4.268, 20.41], [-4.559, 1.853, 22.438], [-0.376, 3.858, 22.434], [-8.77, 5.828, 22.467], [-5.754, 4.732, 22.398], [-1.527, 0.833, 22.459], [-9.918, 2.794, 22.49]]}, "structure_relaxed_in_r2scan": {"lattice_angstrom": [[0.0, 5.905, 0.0], [-12.527, 0.0, 0.0], [-4.69, -0.381, 41.781]], "species": ["Ge", "Ca", "Ge", "Ca", "Ge", "Ca", "Ga", "As", "As", "As", "Ca", "Ca", "Sb", "Ca", "Ga", "Ga", "Ca", "Ga", "Sb", "Sb", "Ga", "Ga", "Sb", "As", "As", "Ga", "As", "Ga", "Ga", "Ga", "Ga", "Ga", "Sb", "Sb", "Sb", "As", "Ga", "As", "Ga", "As", "Ga", "Ga", "Sb", "Ga", "Sb", "Ga", "Sb", "As", "Ga", "As", "Ga", "As", "Ga", "Ga", "Sb", "Ga", "Sb", "Ga", "Sb", "As", "Ga", "As", "Ga", "As", "Ga", "Ga", "Sb", "Ga", "Sb", "Ga", "Sb", "As", "As", "As", "Ga", "Ga", "Ga", "Ga", "Ga", "Ga", "Sb", "Sb", "Sb", "Ca", "Ga", "As", "As", "Ga", "Ca", "Ca", "As", "Ca", "Ge", "Ge", "Ca", "Ge", "Ca", "Ca", "Ca", "Ca", "Ge", "Ge", "Ge", "Ca", "Ca", "Ca", "Ge", "Ge", "Ge", "Ca", "Ca", "Ca", "Ge", "Ge", "Ge", "Ca", "Ca", "Ca", "Ge", "Ge", "Ge"], "cartesian_positions_angstrom": [[-1.765, 0.681, -17.405], [-2.716, 3.543, -17.317], [-10.082, 2.629, -17.362], [-11.4, 5.292, -17.257], [-5.86, 4.686, -17.249], [-7.044, 1.655, -17.025], [-8.368, 4.545, -16.191], [-9.582, 0.923, -15.649], [-4.874, 3.107, -15.464], [-1.12, 5.158, -15.418], [-4.035, 6.186, -15.074], [-12.28, 1.79, -14.743], [-7.192, 5.511, -13.851], [-8.411, 2.57, -13.564], [-11.132, 4.073, -13.084], [-5.164, 3.906, -13.081], [-1.927, 4.23, -12.831], [-9.178, 5.298, -11.866], [-1.942, 1.33, -11.778], [-6.079, 1.829, -11.656], [-4.244, 5.836, -11.504], [-12.269, 5.634, -11.368], [-10.561, 1.7, -11.523], [-8.36, 4.523, -9.472], [-4.136, 4.478, -9.395], [-2.069, 2.969, -9.51], [-12.506, 4.384, -9.265], [-6.26, 3.147, -9.411], [-10.37, 3.075, -9.301], [-8.338, 5.808, -7.331], [-4.166, 5.822, -7.295], [-0.024, 5.81, -7.264], [-6.262, 1.506, -7.349], [-2.094, 1.493, -7.337], [-10.436, 1.445, -7.279], [-8.351, 4.429, -5.22], [-10.439, 3.055, -5.22], [-4.176, 4.429, -5.22], [-6.264, 3.055, -5.22], [-12.527, 4.429, -5.22], [-2.088, 3.055, -5.22], [-8.351, 5.803, -3.132], [-10.439, 1.476, -3.132], [-4.176, 5.803, -3.132], [-6.264, 1.476, -3.132], [-12.527, 5.803, -3.132], [-2.088, 1.476, -3.132], [-8.351, 4.429, -1.044], [-10.439, 3.055, -1.044], [-4.176, 4.429, -1.044], [-6.264, 3.055, -1.044], [-12.527, 4.429, -1.044], [-2.088, 3.055, -1.044], [-8.351, 5.803, 1.044], [-10.439, 1.476, 1.044], [-4.176, 5.803, 1.044], [-6.264, 1.476, 1.044], [-12.527, 5.803, 1.044], [-2.088, 1.476, 1.044], [-8.351, 4.429, 3.132], [-10.439, 3.055, 3.132], [-4.176, 4.429, 3.132], [-6.264, 3.055, 3.132], [-12.527, 4.429, 3.132], [-2.088, 3.055, 3.132], [-8.351, 5.803, 5.22], [-10.439, 1.476, 5.22], [-4.176, 5.803, 5.22], [-6.264, 1.476, 5.22], [-12.527, 5.803, 5.22], [-2.088, 1.476, 5.22], [-8.351, 4.445, 7.25], [-4.158, 4.431, 7.265], [-0.026, 4.389, 7.311], [-6.24, 3.119, 7.226], [-10.44, 3.067, 7.337], [-2.131, 2.915, 7.427], [-8.292, 5.928, 9.218], [-12.466, 5.808, 9.332], [-4.528, 5.644, 9.415], [-6.235, 1.698, 9.378], [-10.37, 1.6, 9.535], [-2.226, 1.34, 9.677], [-2.466, 4.218, 11.004], [-5.48, 3.875, 11.263], [-7.977, 4.82, 11.384], [-12.201, 4.544, 11.568], [-10.031, 3.481, 11.79], [-12.352, 1.49, 12.083], [-7.472, 1.864, 12.224], [-3.302, 5.31, 13.598], [-4.276, 2.34, 14.013], [-5.823, 5.331, 14.223], [-9.936, 2.479, 14.194], [-8.832, 5.484, 14.262], [-1.551, 1.078, 14.463], [-0.521, 4.064, 14.424], [-7.515, 3.156, 16.33], [-3.424, 5.262, 16.481], [-11.75, 1.197, 16.362], [-6.402, 6.29, 16.481], [-2.246, 2.376, 16.485], [-10.568, 4.162, 16.346], [-4.584, 1.931, 18.455], [-0.374, 3.87, 18.404], [-8.726, 5.808, 18.347], [-5.746, 4.767, 18.462], [-1.561, 0.856, 18.453], [-9.884, 2.783, 18.41], [-7.589, 3.17, 20.424], [-3.388, 5.147, 20.435], [-11.74, 1.212, 20.443], [-6.418, 6.212, 20.446], [-2.208, 2.285, 20.454], [-10.59, 4.25, 20.422], [-4.552, 1.85, 22.442], [-0.384, 3.873, 22.437], [-8.779, 5.838, 22.466], [-5.746, 4.738, 22.393], [-1.543, 0.82, 22.437], [-9.918, 2.836, 22.486]]}}, {"contact_face": "(110)", "contact_strains_percent": [4.2, 0.9], "area_angstrom2": 74.0, "formula": "As19Ca25Ga33Ge18Sb18", "electron_barrier_eV": 0.21, "hole_barrier_eV": 0.2, "interface_energy_J_per_m2": -0.11, "rough_electron_barriers_at_the_semiconductors_upper_and_lower_faces_from_the_field_in_its_middle_eV": [0.51, -0.09], "k_mesh": [4, 4, 1], "largest_force_eV_per_angstrom": 0.039, "relaxation_settled": true, "thickest_mixed_layer_angstrom": 1.9, "contact_atoms": 43, "contact_atoms_over_3.6_angstrom_from_the_semiconductors": 30, "structure_from_the_learned_potential": {"lattice_angstrom": [[4.176, 5.905, 0.0], [-8.351, 5.905, 0.0], [1.583, -3.961, 39.869]], "species": ["Ge", "Ge", "Ge", "Ge", "Ge", "Ge", "Ca", "Ca", "Ca", "Ca", "Ca", "As", "Sb", "Ca", "Sb", "Ga", "Ca", "Sb", "Ga", "Ga", "As", "Ga", "As", "Ga", "As", "Ga", "Ga", "Ga", "Ga", "Sb", "Sb", "Sb", "As", "Ga", "As", "Ga", "As", "Ga", "Ga", "Sb", "Ga", "Sb", "Ga", "Sb", "As", "Ga", "As", "Ga", "As", "Ga", "Ga", "Sb", "Ga", "Sb", "Ga", "Sb", "As", "Ga", "As", "Ga", "As", "Ga", "Ga", "Sb", "Ga", "Sb", "Ga", "Sb", "As", "As", "As", "Ga", "Ga", "Ga", "Ga", "Ga", "Ga", "Sb", "Sb", "Sb", "As", "As", "As", "Ca", "Ca", "Ca", "Ca", "Ca", "Ca", "Ge", "Ge", "Ge", "Ge", "Ge", "Ge", "Ca", "Ca", "Ca", "Ca", "Ca", "Ca", "Ge", "Ge", "Ge", "Ge", "Ge", "Ge", "Ca", "Ca", "Ca", "Ca", "Ca", "Ca"], "cartesian_positions_angstrom": [[-1.677, 4.235, -17.214], [3.841, 6.204, -17.194], [-3.039, 8.132, -17.108], [1.726, 7.755, -16.423], [-5.186, 9.61, -16.498], [-3.723, 5.66, -16.386], [-2.333, 10.652, -15.68], [0.414, 2.689, -15.478], [-0.986, 6.679, -15.31], [2.548, 5.73, -14.236], [-4.352, 7.9, -14.108], [-0.092, 4.631, -13.508], [-6.519, 5.98, -12.956], [-2.863, 3.869, -13.889], [-2.253, 7.579, -11.808], [-4.716, 10.842, -11.656], [0.655, 2.576, -11.624], [1.871, 7.479, -11.676], [-0.214, 5.876, -11.36], [-4.745, 6.707, -10.935], [-4.24, 4.624, -9.473], [-2.029, 9.023, -9.53], [0.07, 4.361, -9.382], [-2.146, 3.166, -9.524], [-4.069, 10.405, -9.292], [-5.699, 8.615, -9.384], [-4.158, 5.78, -7.283], [-0.004, 5.793, -7.314], [-4.229, 11.778, -7.248], [-2.081, 7.402, -7.396], [2.032, 7.454, -7.387], [-6.251, 7.339, -7.213], [-4.176, 4.429, -5.22], [-2.088, 8.96, -5.22], [-4.176, 10.334, -5.22], [2.088, 3.055, -5.22], [0.0, 4.429, -5.22], [-2.088, 3.055, -5.22], [-4.176, 5.803, -3.132], [-2.088, 7.381, -3.132], [-4.176, 11.708, -3.132], [-6.264, 7.381, -3.132], [0.0, 5.803, -3.132], [2.088, 7.381, -3.132], [-4.176, 4.429, -1.044], [-2.088, 8.96, -1.044], [-4.176, 10.334, -1.044], [2.088, 3.055, -1.044], [0.0, 4.429, -1.044], [-2.088, 3.055, -1.044], [-4.176, 5.803, 1.044], [-2.088, 7.381, 1.044], [-4.176, 11.708, 1.044], [-6.264, 7.381, 1.044], [0.0, 5.803, 1.044], [2.088, 7.381, 1.044], [-4.176, 4.429, 3.132], [-2.088, 8.96, 3.132], [-4.176, 10.334, 3.132], [2.088, 3.055, 3.132], [0.0, 4.429, 3.132], [-2.088, 3.055, 3.132], [-4.176, 5.803, 5.22], [-2.088, 7.381, 5.22], [-4.176, 11.708, 5.22], [-6.264, 7.381, 5.22], [0.0, 5.803, 5.22], [2.088, 7.381, 5.22], [-4.23, 10.285, 7.228], [-0.032, 4.329, 7.193], [-4.098, 4.5, 7.288], [-2.045, 9.092, 7.264], [-6.286, 8.859, 7.392], [-2.12, 2.94, 7.449], [-0.168, 5.872, 9.066], [-4.035, 6.152, 9.16], [-4.28, 11.54, 9.337], [-1.998, 7.806, 9.493], [-6.379, 7.316, 9.594], [2.036, 7.304, 9.697], [-1.041, 4.25, 10.757], [-3.173, 5.238, 11.323], [-4.47, 10.032, 11.273], [-5.93, 4.804, 11.791], [-0.236, 6.868, 12.019], [1.304, 3.172, 12.11], [-3.509, 7.858, 12.973], [3.496, 6.016, 13.333], [-2.073, 3.956, 13.505], [-6.2, 6.923, 14.322], [-0.749, 8.879, 14.322], [0.751, 5.089, 14.504], [0.058, 2.533, 15.04], [-1.42, 6.469, 15.109], [-2.76, 10.387, 15.065], [-5.51, 9.406, 16.221], [1.417, 7.459, 16.284], [-4.165, 5.497, 16.231], [-1.802, 8.538, 17.387], [-7.356, 6.551, 17.353], [-0.401, 4.594, 17.391], [-4.553, 7.554, 18.543], [2.419, 5.582, 18.557], [-3.156, 3.628, 18.561], [-5.283, 5.093, 19.221], [1.68, 3.112, 19.204], [0.292, 7.043, 19.238], [-3.864, 10.022, 20.38], [-1.063, 2.128, 20.392], [-2.466, 6.08, 20.393], [-4.268, 3.231, 21.506], [-5.69, 7.17, 21.52], [1.297, 5.164, 21.516]]}, "structure_relaxed_in_r2scan": {"lattice_angstrom": [[4.176, 5.905, 0.0], [-8.351, 5.905, 0.0], [1.602, -3.893, 39.884]], "species": ["Ge", "Ge", "Ge", "Ge", "Ge", "Ge", "Ca", "Ca", "Ca", "Ca", "Ca", "As", "Sb", "Ca", "Sb", "Ga", "Ca", "Sb", "Ga", "Ga", "As", "Ga", "As", "Ga", "As", "Ga", "Ga", "Ga", "Ga", "Sb", "Sb", "Sb", "As", "Ga", "As", "Ga", "As", "Ga", "Ga", "Sb", "Ga", "Sb", "Ga", "Sb", "As", "Ga", "As", "Ga", "As", "Ga", "Ga", "Sb", "Ga", "Sb", "Ga", "Sb", "As", "Ga", "As", "Ga", "As", "Ga", "Ga", "Sb", "Ga", "Sb", "Ga", "Sb", "As", "As", "As", "Ga", "Ga", "Ga", "Ga", "Ga", "Ga", "Sb", "Sb", "Sb", "As", "As", "As", "Ca", "Ca", "Ca", "Ca", "Ca", "Ca", "Ge", "Ge", "Ge", "Ge", "Ge", "Ge", "Ca", "Ca", "Ca", "Ca", "Ca", "Ca", "Ge", "Ge", "Ge", "Ge", "Ge", "Ge", "Ca", "Ca", "Ca", "Ca", "Ca", "Ca"], "cartesian_positions_angstrom": [[-1.676, 4.217, -17.203], [3.86, 6.151, -17.177], [-3.076, 8.143, -17.123], [1.734, 7.757, -16.447], [-5.17, 9.599, -16.522], [-3.701, 5.645, -16.409], [-2.291, 10.627, -15.677], [0.441, 2.661, -15.473], [-0.983, 6.689, -15.335], [2.561, 5.723, -14.256], [-4.325, 7.858, -14.151], [-0.097, 4.651, -13.536], [-6.556, 6.01, -12.968], [-2.848, 3.816, -13.962], [-2.286, 7.532, -11.782], [-4.744, 10.834, -11.647], [0.634, 2.624, -11.663], [1.876, 7.455, -11.672], [-0.23, 5.858, -11.366], [-4.801, 6.69, -10.94], [-4.243, 4.618, -9.467], [-2.041, 9.019, -9.532], [0.082, 4.354, -9.383], [-2.138, 3.148, -9.528], [-4.086, 10.396, -9.29], [-5.74, 8.616, -9.373], [-4.16, 5.781, -7.273], [-0.002, 5.795, -7.3], [-4.231, 11.763, -7.242], [-2.079, 7.406, -7.402], [2.035, 7.452, -7.388], [-6.264, 7.332, -7.206], [-4.176, 4.429, -5.22], [-2.088, 8.96, -5.22], [-4.176, 10.334, -5.22], [2.088, 3.055, -5.22], [0.0, 4.429, -5.22], [-2.088, 3.055, -5.22], [-4.176, 5.803, -3.132], [-2.088, 7.381, -3.132], [-4.176, 11.708, -3.132], [-6.264, 7.381, -3.132], [0.0, 5.803, -3.132], [2.088, 7.381, -3.132], [-4.176, 4.429, -1.044], [-2.088, 8.96, -1.044], [-4.176, 10.334, -1.044], [2.088, 3.055, -1.044], [0.0, 4.429, -1.044], [-2.088, 3.055, -1.044], [-4.176, 5.803, 1.044], [-2.088, 7.381, 1.044], [-4.176, 11.708, 1.044], [-6.264, 7.381, 1.044], [0.0, 5.803, 1.044], [2.088, 7.381, 1.044], [-4.176, 4.429, 3.132], [-2.088, 8.96, 3.132], [-4.176, 10.334, 3.132], [2.088, 3.055, 3.132], [0.0, 4.429, 3.132], [-2.088, 3.055, 3.132], [-4.176, 5.803, 5.22], [-2.088, 7.381, 5.22], [-4.176, 11.708, 5.22], [-6.264, 7.381, 5.22], [0.0, 5.803, 5.22], [2.088, 7.381, 5.22], [-4.239, 10.258, 7.209], [-0.038, 4.353, 7.216], [-4.103, 4.462, 7.252], [-2.063, 9.071, 7.273], [-6.307, 8.851, 7.399], [-2.107, 2.94, 7.45], [-0.124, 5.937, 9.061], [-4.015, 6.055, 9.146], [-4.278, 11.501, 9.307], [-2.032, 7.769, 9.515], [-6.351, 7.234, 9.573], [2.099, 7.297, 9.664], [-0.918, 4.471, 10.901], [-3.298, 4.815, 11.17], [-4.516, 10.074, 11.309], [-5.994, 4.827, 11.788], [-0.049, 7.111, 11.978], [1.294, 3.134, 12.042], [-3.556, 7.715, 12.7], [3.474, 6.063, 13.323], [-2.068, 4.065, 13.513], [-6.207, 6.961, 14.345], [-0.808, 8.908, 14.335], [0.751, 5.142, 14.519], [0.092, 2.604, 15.037], [-1.398, 6.516, 15.126], [-2.771, 10.446, 15.084], [-5.489, 9.444, 16.215], [1.438, 7.507, 16.271], [-4.16, 5.55, 16.224], [-1.804, 8.596, 17.385], [-7.351, 6.597, 17.358], [-0.383, 4.638, 17.401], [-4.556, 7.608, 18.573], [2.42, 5.631, 18.583], [-3.138, 3.648, 18.563], [-5.225, 5.13, 19.213], [1.732, 3.164, 19.205], [0.34, 7.12, 19.225], [-3.832, 10.064, 20.415], [-1.023, 2.174, 20.413], [-2.43, 6.131, 20.404], [-4.275, 3.26, 21.517], [-5.669, 7.215, 21.542], [1.302, 5.23, 21.547]]}}], "notes_on_the_results": {"notes": ["in cells 1 and 3 the two interfaces together are rich in the semiconductor's anions, as the search could choose among a face's endings and add atoms; a real contact with fewer to draw on could have another barrier", "at electron barriers under 0.19 eV the Fermi level is inside r²SCAN's own conduction band, whose electrons may hold the barrier up", "at hole barriers under −0.03 eV the Fermi level is inside r²SCAN's own valence band, whose holes may hold the barrier up", "in all of its cells the two crystals have mixed, so the interface isn't abrupt: the barrier there is that of the mixed layer found, and not of the contact's own crystal and face, and the interface energy includes the heat of that reaction, as far as this thin cell and short search let it go", "the search could add or remove atoms at the chemical potentials given, as if from a reservoir, and the interface energy includes what that gained; had the two crystals been their only source, with pure elements left over or the alloy's proportions shifted, the same cells would give 0.44 J/m², or less if those elements reacted in turn"]}, "run_times": ["structure search with the learned potential PET-MAD, 3 runs (83 to 121 atoms): 303 to 357 s each on 16 vCPUs (AMD EPYC, Intel Xeon).", "r²SCAN relaxation in our DFT code, 3 runs (83 to 121 atoms): 150 to 273 s each on 16 vCPUs (AMD EPYC, Intel Xeon).", "r²SCAN single point in our DFT code (83 atoms): 242 s on 16 vCPUs (AMD EPYC).", "r²SCAN single point in our DFT code, 2 runs (113 to 121 atoms): 118 to 296 s each on 16 vCPUs (AMD EPYC)."]}